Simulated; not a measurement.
{"formula": "AcP2O6Cl", "space_group": "C2/c", "property": "refractive index and optical absorption", "method": {"name": "r²SCAN by independent particles, moved to HSE06's gap, without excitons, local fields, phonons or spin–orbit coupling", "program": "dft", "known_error": "In our tests on 54 crystals with direct gaps over 1.2 eV, it missed the refractive index measured below the gap by 3% on average, while Abbe numbers were about a quarter too high, and absorption near the edge was often only half the measured."}, "notes": ["The remaining notes are on the crystal's structure and ground state.", "The gap in r²SCAN is typically 20 to 30% too narrow, by our tests."], "caution": "The crystal's structure or ground state is in some doubt; see the notes after the results.", "values": {"refractive_index_at_long_wavelengths": 1.73, "electronic_permittivity": 2.98, "refractive_index_at_589_nm": 1.74, "refractive_index_at_589_nm_by_polarisation": {"at 12° from a": 1.73, "along b": 1.74, "at 10° from c": 1.76}, "birefringence_at_long_wavelengths": 0.031, "birefringence_at_589_nm": 0.034, "abbe_number": 61, "onset_of_direct_absorption_at_1_per_μm_eV": 6.31, "onset_above_band_gap_eV": 0.33, "onset_of_direct_absorption_at_10_per_μm_eV": 7.35, "direct_absorption_at_589_nm_per_μm": 0, "efficiency_of_an_ideal_solar_cell_0.5_μm_thick_by_direct_absorption_percent": 0.0}, "structure": {"cell": {"a": 12.301, "b": 10.821, "c": 4.454, "beta": 92.03}, "sites": [["Ac", "4e", 0, 0.2777, 0.25], ["P", "8f", 0.2308, 0.4128, 0.81], ["O", "8f", 0.1125, 0.3795, 0.7603], ["O", "8f", 0.2491, 0.4566, 1.1494], ["O", "8f", 0.1852, 0.1795, 0.2586], ["Cl", "4e", 0, 0.8891, 0.25]], "relaxed_in": "r²SCAN", "starting_structure": "a calculated one from the Alexandria database"}, "ground_state": {"method": "r²SCAN", "program": "dft", "energy_above_hull_meV_per_atom": 49, "magnetic_order": "none"}, "notes_on_the_results": {"notes": ["Every transition is moved up by 0.84 eV, which makes the least direct gap 5.98 eV, as in HSE06. That is also its band gap.", "The transition across r²SCAN's least direct gap, at Γ, is forbidden or nearly so: its Kane energy 2|p|²/m is under 0.01 eV. The first transition at that point whose mean Kane energy is 1 eV or more lies 0.61 eV higher.", "Direct absorption that is under 1 per μm, but can still matter in a thick piece, begins at the least direct gap of 5.98 eV.", "Some polarisation reaches 1 per μm at 6.28 eV, and at 6.44 eV all of them do, a spread of 0.16 eV. The first polarisation lies along b and the last nearly perpendicular to the ab plane, 90° apart.", "Up to 13 eV, the mean ε₂, smoothed by 0.1 eV, has peaks of 4.2 at 10.4 eV and 3.3 at 12.6 eV.", "The onsets share the error of HSE06's gap. In our tests on crystals other than halides to which it gave 4 to 6 eV, HSE06 missed 14 measured band gaps by 0.4 eV on average, nearly always too narrow, and 28 edges of absorption by as much, either way.", "The remaining notes are on the crystal's structure and ground state.", "The crystal's relaxation moved far from the starting structure."]}, "run_times": {"this_property": ["HSE06 single point with band energies (20 atoms, 24 k-points, bands at 2 k-points): 37 s on 16 vCPUs (Intel Xeon).", "r²SCAN single point with independent-particle optics, 2 runs (20 atoms, 64 k-points): 60 s (1 k-point for the optics, 63 empty bands) and 15 min (87 empty bands, k·p interpolation between the k-points) on 4 vCPUs (Intel Xeon).", "Together these used 75 vCPU-minutes."]}}